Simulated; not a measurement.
{"formula": "Rb2K2V2O7", "space_group": "C2/m", "property": "refractive index and optical absorption", "method": {"name": "r²SCAN by independent particles, moved to HSE06's gap, without excitons, local fields, phonons or spin–orbit coupling", "program": "dft", "known_error": "In our tests on 54 crystals with direct gaps over 1.2 eV, it missed the refractive index measured below the gap by 3% on average, while Abbe numbers were about a quarter too high, and absorption near the edge was often only half the measured."}, "notes": ["The onsets share the error of HSE06's gap. In our tests on 35 oxides of early transition metals to which it gave over 4 eV, HSE06's gap was always wider than the measured one, mostly an edge of absorption, by 1.0 eV on average.", "The remaining notes are on the crystal's structure and ground state.", "In a chromate or an alkali metal's vanadate, the gap in r²SCAN can be too wide, as four were by 15 to 23% in our tests."], "caution": "The crystal's structure or ground state is in some doubt; see the notes after the results.", "values": {"refractive_index_at_long_wavelengths": 1.75, "electronic_permittivity": 3.05, "refractive_index_at_589_nm": 1.78, "refractive_index_at_589_nm_by_polarisation": {"at 43° from c": 1.72, "along b": 1.81, "at 30° from a": 1.82}, "birefringence_at_long_wavelengths": 0.099, "birefringence_at_589_nm": 0.105, "abbe_number": 29, "onset_of_direct_absorption_at_1_per_μm_eV": 5.1, "onset_above_band_gap_eV": 0.03, "onset_of_direct_absorption_at_10_per_μm_eV": 5.29, "direct_absorption_at_589_nm_per_μm": 0, "efficiency_of_an_ideal_solar_cell_0.5_μm_thick_by_direct_absorption_percent": 0.0}, "structure": {"cell": {"a": 10.665, "b": 6.38, "c": 7.284, "beta": 103.08}, "sites": [["Rb", "2a", 0, 0, 0], ["Rb", "2c", 0, 0, 0.5], ["K", "4i", 0.318, 0, 0.3028], ["V", "4i", 0.3629, 0, 0.8004], ["O", "2b", 0, 0.5, 0], ["O", "4i", 0.2224, 0, 0.868], ["O", "8j", 0.125, 0.2843, 0.3275]], "relaxed_in": "r²SCAN", "starting_structure": "a calculated one from the Open Quantum Materials Database"}, "ground_state": {"method": "r²SCAN", "program": "dft", "energy_above_hull_meV_per_atom": 28, "magnetic_order": "none"}, "notes_on_the_results": {"notes": ["Every transition is moved up by 1.21 eV, which makes the least direct gap 5.09 eV, as in HSE06. That is also its band gap, to within 0.02 eV.", "The transition across r²SCAN's least direct gap, at Γ, is weak: its Kane energy 2|p|²/m is 0.52 eV, as a mean over polarisations. The first transition at that point whose mean Kane energy is 1 eV or more lies 0.32 eV higher.", "Some polarisation reaches 1 per μm at 5.09 eV, and at 5.27 eV all of them do, a spread of 0.19 eV. The first polarisation lies at 12° from c and the last at 26° from a, 89° apart.", "Up to 12 eV, the mean ε₂, smoothed by 0.1 eV, has 6 peaks, of which the lowest in energy and the most prominent are 4.0 at 5.6 eV, 3.5 at 6.6 eV, 5.2 at 8.4 eV and 4.9 at 9.9 eV.", "The remaining notes are on the crystal's structure and ground state.", "The crystal lies 28 meV per atom above another structure of this formula, one from OQMD in space group C2/m too but with its atoms arranged differently."]}, "run_times": {"this_property": ["HSE06 single point with band energies (13 atoms, 3×3×3 k-mesh, bands at 5 k-points): 14 s on 16 vCPUs (Intel Xeon).", "r²SCAN single point with independent-particle optics (13 atoms, 72 k-points, 110 bands, k·p interpolation between the k-points): 73 s on 4 vCPUs (Intel Xeon).", "r²SCAN single point with independent-particle optics (13 atoms, 72 k-points, 1 k-point for the optics, 36 empty bands): 29 s on 4 vCPUs (Intel Xeon).", "Together these used 11 vCPU-minutes."]}}